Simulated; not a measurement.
{"material": "amorphous SiO₂/largely crystalline HfO₂ with an oxide layer of 75% Ta and 25% Nb", "family": "dipole layers between amorphous silica and largely crystalline hafnia", "design": {"dopant": "Ta", "codopant": "Nb", "share": 25}, "added_cations_1e14_per_cm2": {"Nb": 1.81, "Ta": 5.44}, "method": "Learned potentials made this structure. NEP89 quenched the two films, and PET-MAD relaxed them, and then, with every mass set to 25 u, melted the middle of the stack at 5000 K, held it at 3200 K for 4.5 ps, cooled it to 1400 K in 9 ps and then to 100 K, and relaxed it. r²SCAN at 500 eV (PAW, Γ point, dipole correction) then relaxed it for up to 12 steps, towards 0.12 eV/Å. Atoms tagged 0 stayed where the potentials put them, and those tagged 2 moved as one body. The undoped stacks' and crystalline oxides' values were calculated beforehand in the DFT code, with the same PAW files. A threshold shift is the vacuum step of a blank, which is the same stack with a layer of HfO₂, less this stack's.", "check_against_measurements": "This method missed its check: for six elements, differences between mean shifts were 0.32 V off, where 0.25 was allowed and predicting no change gives 0.44. That supports a large change's direction, and not its size. The other quantities are unchecked. No measured shift was compared for Nb.", "limits": "There is no silicon channel, gate metal or fixed charge, and the layer was put at the interface by hand. The potentials have no explicit long-range electrostatics. PET-MAD's energies favour large dipoles more than r²SCAN's do, so it probably exaggerates differences between layers. The slab's free faces can set its gap. The melt's height is fixed by an assumed volume for each oxide, which the added thickness mostly repeats.", "note": "This is one small glass. Its step scatters from glass to glass by 0.6 to 1.2 V, depending on the layer, so only the mean of many is a prediction. A state's shares are as the DFT code divides it among the atoms, and another division would give other shares.", "zero_of_the_shifts": "The blank only adds HfO₂ to HfO₂, which should shift nothing, yet its vacuum step lies 0.26 ± 0.05 V from that of the stack with no layer, for an unknown cause. So the zero of these shifts is unsure by about that much, and those from the blank were mostly more negative than the measured ones. This layer's mean shift is negative from the blank and positive from the stack with no layer, so the calculation doesn't show which way it moves a threshold.", "threshold_shift_of_all_cells_V": {"mean": -0.196, "standard_error": 0.076, "cells": 127, "mean_from_the_stack_with_no_layer": 0.067}, "r2SCAN": {"vacuum_step_hafnia_less_silica_eV": -1.261, "slab_gap_eV": 3.341, "highest_filled_state_shares": {"O": 0.95, "Si": 0.0, "Hf": 0.02, "Ta": 0.02, "Nb": 0.01}, "lowest_empty_state_shares": {"O": 0.35, "Si": 0.01, "Hf": 0.01, "Ta": 0.1, "Nb": 0.53}, "threshold_shift_V": -0.357, "largest_force_left_eV_per_angstrom": 0.102, "dopants": {"Nb": {"effective_coordination_number": 4.05, "oxygen_bond_angstrom": 1.859, "share_of_its_oxygens_on_Si": 0.25, "share_of_its_oxygens_on_Hf": 0.12}, "Ta": {"effective_coordination_number": 5.28, "oxygen_bond_angstrom": 1.95, "share_of_its_oxygens_on_Si": 0.15, "share_of_its_oxygens_on_Hf": 0.48}}, "Si_O_Si_bridges": 44, "oxygens_on_one_Si": 8, "O_O_bonds": 0}, "structure_from_the_learned_potentials": {"cell_angstrom": [10.5, 10.5, 30.0], "elements": "O O O O O O Si Si O Si Si O Si Si O O O Si O O O O O Si O Si O O O O O O Si O O Si Si Si O Si O O O O Si O O O Si O O Si Si Si O Si O O O Si O Si O O O Si O O O Si O O O Hf O Hf O O Hf O O O O O Hf Hf O O O O O O Hf O Hf O O O O Hf O O O O O O Hf Hf Hf Hf O O Hf O O O Hf Hf O O O Hf O O O Hf Hf Hf O Hf O O O Hf Hf O O Hf O O O O O Hf O O O O O Ta O O Ta O Ta O O O Nb O O O Ta O O O O Ta O Nb O Ta", "tags": "0100101101011100000011111000011001011101100101010000111000100011111111112112211222121222121121121111222111121211222221222121222221211211121121111111111111111111111111111111", "positions_angstrom": [[6.141, 8.973, 7.482], [10.304, 2.11, 17.824], [9.391, 1.949, 9.242], [10.166, 5.298, 6.436], [0.892, 7.862, 10.116], [6.963, 2.756, 8.595], [8.349, 3.19, 9.323], [0.789, 2.027, 13.051], [1.742, 6.793, 5.664], [4.626, 8.928, 10.698], [8.683, 5.002, 7.042], [8.947, 0.466, 11.285], [8.688, 3.419, 12.335], [2.788, 4.815, 11.612], [5.403, 3.307, 6.637], [3.148, 7.397, 7.841], [1.824, 9.548, 8.165], [3.17, 6.574, 6.436], [3.683, 3.306, 8.615], [4.172, 9.455, 9.232], [5.982, 9.281, 11.542], [8.014, 2.161, 13.127], [9.313, 6.394, 10.91], [3.182, 2.527, 9.93], [4.68, 7.346, 10.417], [0.199, 6.823, 6.186], [8.494, 9.266, 6.758], [4.538, 7.1, 5.708], [6.724, 8.22, 5.187], [2.281, 1.15, 9.764], [4.363, 3.398, 15.087], [7.877, 6.436, 6.821], [0.592, 8.653, 8.752], [4.235, 4.963, 10.888], [10.077, 9.801, 9.236], [9.05, 0.424, 9.695], [0.348, 6.837, 11.22], [6.764, 8.894, 12.948], [7.638, 0.006, 8.996], [7.937, 6.162, 11.782], [0.171, 7.409, 12.743], [3.407, 5.007, 6.688], [8.854, 4.558, 8.616], [0.202, 8.9, 15.032], [5.357, 8.448, 6.125], [6.563, 5.821, 16.628], [4.016, 9.436, 6.467], [4.188, 1.727, 11.006], [8.147, 7.855, 5.976], [7.968, 3.675, 6.357], [6.979, 1.038, 6.649], [7.304, 10.127, 7.47], [2.931, 0.635, 11.221], [5.28, 5.883, 10.09], [7.966, 9.92, 13.344], [4.506, 4.257, 7.604], [0.11, 7.644, 7.588], [5.345, 5.358, 8.517], [7.488, 7.436, 12.678], [3.329, 9.028, 7.916], [9.567, 7.525, 5.208], [6.842, 2.643, 6.985], [8.051, 3.432, 10.86], [10.221, 0.893, 13.564], [3.407, 9.62, 11.557], [8.762, 0.716, 12.873], [2.266, 3.467, 10.895], [3.842, 9.704, 17.28], [6.77, 5.827, 10.711], [10.368, 10.115, 16.09], [1.866, 1.065, 12.337], [10.293, 3.115, 12.288], [10.334, 3.52, 24.811], [3.371, 9.274, 19.196], [6.559, 8.93, 17.491], [10.332, 10.211, 23.286], [5.083, 9.092, 22.998], [6.796, 5.286, 21.125], [5.022, 6.651, 20.63], [5.082, 6.37, 22.799], [5.083, 3.841, 22.989], [6.83, 3.521, 24.809], [1.724, 3.412, 16.461], [8.582, 9.096, 22.993], [5.105, 1.275, 20.777], [6.832, 4.959, 23.279], [10.335, 6.327, 24.751], [10.33, 1.077, 24.763], [6.868, 2.526, 21.023], [1.581, 9.091, 22.994], [10.031, 5.156, 20.91], [1.731, 5.211, 19.366], [1.582, 7.618, 24.383], [3.296, 10.482, 21.069], [3.376, 3.928, 19.706], [8.583, 3.846, 22.997], [8.49, 3.034, 19.131], [10.093, 5.215, 17.769], [5.015, 2.75, 19.452], [8.241, 1.835, 17.199], [5.09, 1.12, 22.802], [8.582, 6.373, 22.796], [3.329, 8.767, 24.813], [6.981, 10.482, 21.138], [3.434, 5.258, 21.209], [3.276, 2.51, 21.155], [6.685, 3.929, 19.492], [1.582, 2.372, 24.388], [8.526, 6.627, 20.573], [5.082, 7.62, 24.386], [1.761, 2.774, 19.172], [6.418, 3.053, 17.41], [10.334, 4.957, 23.28], [3.333, 6.324, 24.755], [1.587, 6.368, 22.797], [10.331, 8.768, 24.81], [3.332, 10.205, 23.285], [0.016, 9.175, 19.399], [6.832, 6.327, 24.754], [6.833, 8.769, 24.812], [8.583, 1.126, 22.802], [1.612, 1.348, 20.738], [1.584, 3.839, 22.993], [8.562, 3.628, 16.171], [3.334, 3.518, 24.81], [3.333, 4.957, 23.28], [8.582, 7.623, 24.381], [5.084, 2.373, 24.384], [3.335, 1.076, 24.754], [8.577, 1.493, 20.708], [1.578, 1.119, 22.805], [4.568, 7.718, 15.956], [6.65, 7.863, 20.55], [6.833, 10.211, 23.287], [0.004, 3.951, 19.292], [10.33, 10.471, 21.021], [1.445, 5.984, 15.016], [8.583, 2.373, 24.388], [1.696, 0.217, 18.98], [10.376, 2.488, 20.844], [6.837, 1.078, 24.762], [1.673, 8.086, 19.116], [4.985, 5.205, 19.091], [1.675, 6.713, 20.677], [3.082, 4.904, 13.194], [10.257, 9.338, 17.471], [1.241, 0.515, 16.033], [3.614, 1.964, 17.502], [5.847, 8.965, 14.256], [8.469, 5.319, 16.853], [10.38, 7.654, 20.862], [4.48, 0.664, 15.219], [2.661, 4.304, 14.977], [9.074, 6.48, 15.427], [5.031, 2.137, 16.333], [8.305, 4.934, 12.832], [5.23, 10.282, 19.391], [4.557, 7.58, 18.735], [0.102, 7.126, 14.58], [6.493, 0.762, 16.522], [1.554, 5.799, 11.302], [8.185, 0.434, 18.926], [6.993, 9.371, 19.259], [3.398, 7.821, 20.923], [7.874, 5.611, 18.838], [8.649, 8.3, 19.286], [9.074, 0.541, 15.925], [5.279, 9.61, 16.036], [1.607, 2.951, 14.075], [4.862, 6.413, 17.159], [3.53, 5.284, 16.574], [1.613, 1.79, 17.343]]}, "structure_after_r2SCAN": {"cell_angstrom": [10.5, 10.5, 30.0], "elements": "O O O O O O Si Si O Si Si O Si Si O O O Si O O O O O Si O Si O O O O O O Si O O Si Si Si O Si O O O O Si O O O Si O O Si Si Si O Si O O O Si O Si O O O Si O O O Si O O O Hf O Hf O O Hf O O O O O Hf Hf O O O O O O Hf O Hf O O O O Hf O O O O O O Hf Hf Hf Hf O O Hf O O O Hf Hf O O O Hf O O O Hf Hf Hf O Hf O O O Hf Hf O O Hf O O O O O Hf O O O O O Ta O O Ta O Ta O O O Nb O O O Ta O O O O Ta O Nb O Ta", "tags": "0100101101011100000011111000011001011101100101010000111000100011111111112112211222121222121121121111222111121211222221222121222221211211121121111111111111111111111111111111", "positions_angstrom": [[6.141, 8.973, 7.482], [10.091, 1.868, 17.846], [9.391, 1.949, 9.242], [10.166, 5.298, 6.436], [0.861, 7.856, 10.127], [6.963, 2.756, 8.595], [8.347, 3.19, 9.317], [0.622, 1.924, 13.019], [1.742, 6.793, 5.664], [4.497, 8.872, 10.713], [8.683, 5.002, 7.042], [8.87, 0.442, 11.286], [8.59, 3.422, 12.319], [2.776, 4.757, 11.63], [5.403, 3.307, 6.637], [3.148, 7.397, 7.841], [1.824, 9.548, 8.165], [3.17, 6.574, 6.436], [3.683, 3.306, 8.615], [4.172, 9.455, 9.232], [5.799, 9.19, 11.634], [7.874, 2.178, 13.086], [9.312, 6.354, 10.862], [3.126, 2.511, 9.902], [4.542, 7.294, 10.398], [0.199, 6.823, 6.186], [8.494, 9.266, 6.758], [4.538, 7.1, 5.708], [6.724, 8.22, 5.187], [2.213, 1.155, 9.678], [4.195, 3.126, 15.146], [7.877, 6.436, 6.821], [0.592, 8.653, 8.752], [4.253, 4.904, 10.949], [10.077, 9.801, 9.236], [9.044, 0.42, 9.699], [0.347, 6.791, 11.215], [6.648, 8.822, 12.998], [7.638, 0.006, 8.996], [7.932, 6.184, 11.745], [0.114, 7.229, 12.775], [3.407, 5.007, 6.688], [8.854, 4.558, 8.616], [-0.051, 8.637, 15.058], [5.357, 8.448, 6.125], [6.371, 5.551, 16.718], [4.016, 9.436, 6.467], [4.059, 1.681, 11.022], [8.147, 7.855, 5.976], [7.968, 3.675, 6.357], [6.979, 1.038, 6.649], [7.304, 10.127, 7.47], [2.785, 0.601, 11.153], [5.235, 5.863, 10.104], [7.709, 9.994, 13.351], [4.506, 4.257, 7.604], [0.11, 7.644, 7.588], [5.345, 5.358, 8.517], [7.532, 7.473, 12.647], [3.329, 9.028, 7.916], [9.567, 7.525, 5.208], [6.842, 2.643, 6.985], [7.988, 3.449, 10.836], [10.037, 0.846, 13.588], [3.23, 9.576, 11.488], [8.592, 0.714, 12.86], [2.206, 3.474, 10.833], [3.642, 9.411, 17.356], [6.734, 5.889, 10.702], [10.146, 9.805, 16.172], [1.633, 0.982, 12.201], [10.186, 3.084, 12.293], [10.087, 3.181, 24.874], [3.122, 8.972, 19.256], [6.323, 8.637, 17.587], [10.085, 9.872, 23.348], [4.836, 8.753, 23.061], [6.548, 4.955, 21.188], [4.776, 6.322, 20.698], [4.835, 6.031, 22.862], [4.836, 3.502, 23.052], [6.584, 3.182, 24.871], [1.538, 3.126, 16.442], [8.335, 8.757, 23.056], [4.855, 0.963, 20.846], [6.586, 4.62, 23.342], [10.088, 5.988, 24.814], [10.083, 0.738, 24.825], [6.628, 2.187, 21.09], [1.335, 8.752, 23.057], [9.775, 4.815, 20.988], [1.485, 4.89, 19.455], [1.335, 7.279, 24.445], [3.04, 10.157, 21.13], [3.141, 3.609, 19.754], [8.336, 3.507, 23.059], [8.261, 2.683, 19.213], [9.88, 4.9, 17.823], [4.782, 2.429, 19.529], [8.031, 1.535, 17.278], [4.843, 0.781, 22.864], [8.336, 6.034, 22.859], [3.083, 8.428, 24.876], [6.762, 10.143, 21.199], [3.205, 4.926, 21.267], [3.028, 2.192, 21.203], [6.457, 3.598, 19.558], [1.336, 2.033, 24.45], [8.285, 6.292, 20.643], [4.835, 7.281, 24.448], [1.529, 2.46, 19.215], [6.201, 2.743, 17.506], [10.088, 4.618, 23.342], [3.086, 5.985, 24.817], [1.34, 6.029, 22.859], [10.084, 8.429, 24.872], [3.086, 9.866, 23.347], [-0.234, 8.843, 19.458], [6.585, 5.988, 24.816], [6.586, 8.43, 24.874], [8.337, 0.786, 22.864], [1.369, 1.025, 20.791], [1.338, 3.5, 23.055], [8.32, 3.335, 16.233], [3.087, 3.179, 24.872], [3.087, 4.618, 23.342], [8.335, 7.284, 24.444], [4.837, 2.034, 24.446], [3.088, 0.737, 24.817], [8.349, 1.168, 20.781], [1.332, 0.78, 22.867], [4.383, 7.432, 15.995], [6.4, 7.53, 20.618], [6.586, 9.872, 23.349], [-0.238, 3.643, 19.35], [10.09, 10.137, 21.086], [1.276, 5.74, 15.05], [8.336, 2.034, 24.451], [1.444, -0.098, 19.031], [10.148, 2.161, 20.9], [6.59, 0.739, 24.824], [1.438, 7.772, 19.198], [4.765, 4.888, 19.138], [1.442, 6.4, 20.749], [2.994, 4.722, 13.229], [10.017, 8.976, 17.522], [1.022, 0.198, 16.131], [3.407, 1.695, 17.562], [5.789, 8.704, 14.345], [8.266, 5.028, 16.894], [10.138, 7.32, 20.922], [4.294, 0.366, 15.279], [2.521, 4.081, 15.001], [8.913, 6.164, 15.452], [4.825, 1.845, 16.39], [8.258, 4.95, 12.805], [4.99, 9.955, 19.492], [4.291, 7.256, 18.802], [-0.079, 6.863, 14.596], [6.285, 0.465, 16.612], [1.613, 5.819, 11.293], [7.997, 0.095, 18.998], [6.77, 9.056, 19.363], [3.167, 7.502, 21.004], [7.682, 5.265, 18.914], [8.405, 7.96, 19.361], [8.868, 0.253, 16.0], [5.086, 9.311, 16.118], [1.494, 2.764, 14.058], [4.661, 6.136, 17.229], [3.33, 5.013, 16.645], [1.402, 1.533, 17.377]]}, "run_times": ["melt and quench of 2 cells with the learned potential PET-MAD, 64 runs (172 atoms): 3,466 to 6,627 s each on 4 vCPUs (AMD EPYC, Intel Xeon).", "r²SCAN relaxation, 128 runs (172 atoms): 137 to 808 s each on 16 vCPUs (AMD EPYC, Intel Xeon).", "HSE06 single point, 4 runs (172 atoms): 474 to 618 s each on 16 vCPUs (AMD EPYC)."]}